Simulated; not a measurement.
{"formula": "BaS2", "space_group": "Immm", "property": "lattice thermal conductivity", "of": {"temperature_K": 300}, "method": {"name": "harmonic phonons by finite displacements in r²SCAN+rVV10", "program": "Our DFT code for the forces and phonopy 4.13 for the interpolation, with our own scripts for the force constants and sums", "known_error": "In our tests of r²SCAN, 11 of 136 crystals with a measured structure had an imaginary mode, and in 7 crystals whose lowest mode was at 20i to 73i cm⁻¹, VASP's lay within 9 cm⁻¹ of it."}, "notes": ["Wavevectors q are in the reciprocal axes of the conventional cell.", "The remaining notes are on the crystal's structure and ground state.", "The gap in r²SCAN+rVV10 is typically 20 to 30% too narrow, by our tests."], "values": {"conductivity_W_per_m_K": null}, "structure": {"cell": {"a": 5.315, "b": 5.622, "c": 6.036}, "sites": [["Ba", "2a", 0, 0, 0], ["S", "4f", 0.3015, 0.5, 0]], "relaxed_in": "r²SCAN+rVV10", "starting_structure": "a calculated one from the Alexandria database"}, "ground_state": {"method": "r²SCAN+rVV10", "program": "our DFT code", "energy_above_hull_meV_per_atom": 49, "magnetic_order": "none"}, "notes_on_the_results": {"notes": ["No conductivity was calculated, since the Boltzmann equation needs every phonon to be real.", "There are imaginary modes at 1 of the 19 wavevectors that were calculated. The lowest calculated mode is 11i cm⁻¹ at q = (0, 1/4, 0). It has 69% of its kinetic energy on Ba and 31% on S, and moves the atoms mostly along a. So the crystal would probably distort at 0 K, unless zero-point motion prevents it. Heat can make such a structure stable, which harmonic phonons can't show.", "The remaining notes are on the crystal's structure and ground state.", "Another structure of this formula, a measured one (COD 2106695) in space group C2/c, lies 43 meV per atom below the crystal."]}, "run_times": {"this_property": ["Our DFT code, r²SCAN+rVV10 single point, 19 runs: from 13 s (3 atoms, 256 k-points) to 35 s (6 atoms, 128 k-points) on 4 vCPUs (Intel Xeon), summing to 9.0 min.", "Our DFT code, r²SCAN+rVV10 single point, 43 runs: from 6 s (12 atoms, 4×4×4 k-mesh) to 49 s (24 atoms, 32 k-points) on 16 vCPUs, summing to 9.8 min.", "Our DFT code, r²SCAN DFPT permittivity and Born charges with their ground state (3 atoms, 192 k-points, 9×9×9 k-mesh for the density and further k-points of its own for the field's response): 80 s on 4 vCPUs (Intel Xeon).", "phonopy, phonon spectrum and thermal properties from given force constants (3 atoms): 2 s on 4 vCPUs (AMD EPYC).", "phonopy, phonon density of states from given force constants (3 atoms): 1 s on 4 vCPUs (AMD EPYC).", "Together these used 3.3 vCPU-hours."]}}